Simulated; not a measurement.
{"formula": "Pt2Cu2Au", "space_group": "Cmmm", "property": "Mössbauer parameters", "of": {"nucleus": "197Au"}, "method": {"name": "r²SCAN", "program": "dft", "known_error": "Those of linear gold(I) were 11 to 38% too small, and those of square-planar gold(III) up to 1.9 mm/s off, most of all where the measured one is near zero."}, "notes": ["Spin–orbit coupling is left out, which can move the gradients at and beside Pt and Au. In our tests it moved some heavy elements' by next to nothing, and Bi's in Bi₂Se₃ by over half."], "structure": {"cell": {"a": 2.735, "b": 19.29, "c": 2.757}, "sites": [["Pt", "4i", 0, 0.19, 0], ["Cu", "4j", 0, 0.4017, 0.5], ["Au", "2a", 0, 0, 0]], "relaxed_in": "r²SCAN", "starting_structure": "a calculated one from the Alexandria database"}, "values": {"sites": {"Au": {"isomer_shift_mm_per_s": null, "quadrupole_splitting_mm_per_s": 0.92, "Vzz_1e21_V_per_m2": 8.48, "asymmetry": 0.34, "Vzz_axis": "along b"}}}, "ground_state": {"method": "r²SCAN", "program": "dft", "energy_above_hull_meV_per_atom": 103, "magnetic_order": "none"}, "notes_on_the_results": {"notes": ["The parameters are for atoms at rest. Velocities are for the γ ray of 77.3 keV. The splitting has the sign of eQVzz, for the ground level's tabulated quadrupole moment Q of +547 mb (Stone, IAEA, INDC(NDS)-0833, 2021).", "At Au the isomer shift comes out as +1.27 mm/s.", "By Löwdin's projections in the DFT code, Au's d orbitals hold 9.75 electrons, and dxy + dx²−y² − (dxz + dyz)/2 − dz² is −0.02, with z along the axis of Vzz. These counts move charge from anions to cations, so they compare only between sites with like neighbours, and to about 0.03 electron. A positive imbalance makes Vzz more positive, but uneven p orbitals, which aren't counted, often outweigh it.", "The isomer shift is against a source in Pt, from the density at the nucleus by a straight line that is fitted to the measured shifts of 12 sites. It misses those by nearly a fifth of their range, so the shift isn't given as a value."]}, "run_times": {"this_property": ["r²SCAN single point with electric field gradients (5 atoms, 5,400 k-points): 57 s on 4 vCPUs (Intel Xeon).", "r²SCAN single point with electric field gradients on a coarser k-mesh as a check (5 atoms, 3,060 k-points): 26 s on 4 vCPUs (Intel Xeon).", "r²SCAN single point (5 atoms, 1,440 k-points): 47 s on 4 vCPUs (Intel Xeon).", "Together these used 8.7 vCPU-minutes."]}}